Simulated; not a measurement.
{"formula": "Ni2SnBi", "space_group": "Pmmn", "property": "electric field gradients and quadrupole couplings", "method": {"name": "r²SCAN", "program": "our DFT code", "known_error": "In our tests on 74 crystals, 83 quadrupole couplings of various elements lay typically 10% from the measured ones, and within 25% four times in five, though small ones can be far off."}, "notes": ["The gradients are for atoms at rest. Vzz is the tensor's principal value of largest size. A coupling is the size of eQVzz/h, for the isotope's tabulated quadrupole moment Q (Stone, IAEA, INDC(NDS)-0833, 2021, and for Bi arXiv:2503.19488). The gradients are calculated with harder PAW data than usual, which can change the gradients at elements other than Bi by about a tenth.", "Spin–orbit coupling is left out, which can move the gradients at and beside Sn and Bi. In our tests it moved some heavy elements' by next to nothing, and Bi's in Bi₂Se₃ by over half.", "The gradient at Ni is less sure than the known error says. In our repeats of gradients over 0.3 × 10²¹ V/m² that passed our other checks, our DFT code's and VASP's sizes differed by over a quarter at 17 of 48 sites of Ni and 12 of 44 of Ir, against 4% of all others."], "caution": "Some of these results are doubtful; see the notes after them.", "structure": {"origin_choice": 2, "cell": {"a": 4.028, "b": 5.115, "c": 7}, "sites": [["Ni", "4e", 0.25, 0.5054, 0.2416], ["Sn", "2a", 0.25, 0.25, 0.9217], ["Bi", "2b", 0.25, 0.75, 0.5891]], "relaxed_in": "r²SCAN", "starting_structure": "a guess, made by putting other elements into another crystal's structure, and relaxing or resizing it with learned potentials"}, "values": {"sites": {"Ni": {"Vzz_1e21_V_per_m2": -2.34, "asymmetry": 0.02, "isotope": "61Ni", "quadrupole_coupling_size_MHz": 9.15, "highest_NQR_line_MHz": 4.58}, "Sn": {"Vzz_1e21_V_per_m2": 10.7, "asymmetry": 0.02}, "Bi": {"Vzz_1e21_V_per_m2": 15.6, "asymmetry": 0.27, "Vzz_axis": "along b", "isotope": "209Bi", "quadrupole_coupling_size_MHz": 159, "highest_NQR_line_MHz": 26.4}}}, "ground_state": {"method": "r²SCAN", "program": "our DFT code", "energy_above_hull_meV_per_atom": 42, "magnetic_order": "none"}, "notes_on_the_results": {"notes": ["By Löwdin's projections, Bi's p orbital along the axis of Vzz holds 1.08 electrons, and the two across it 1.15 each on average. These counts move charge from anions to cations, so they compare only between sites with like neighbours, and to about 0.03 electron. In our tests an imbalance of under 0.2 electron followed the gradient poorly.", "At Ni and Sn, a coarser mesh of k-points may change the gradient by up to a quarter, or by 0.04 × 10²¹ V/m² where it is small."]}, "run_times": {"this_property": ["Our DFT code, r²SCAN single point with electric field gradients, 2 runs (8 atoms, 800 eV cutoff): 40 s (1,296 k-points) and 73 s (2,560 k-points) on 16 vCPUs (AMD EPYC).", "Our DFT code, r²SCAN single point (8 atoms, 630 k-points): 39 s on 4 vCPUs (AMD EPYC).", "Together these used 33 vCPU-minutes."]}}